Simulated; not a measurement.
{"formula": "ThZr2Sn", "space_group": "Cmcm", "property": "orbital make-up of the electronic states", "method": {"name": "r²SCAN, with Löwdin's projections of the states", "program": "our DFT code", "known_error": "In our tests on 61 crystals, our DFT code and VASP agreed within 0.05 eV on a centre and 1 point on a share nine times in ten, but another choice of orbitals often changes a share by 10 to 60% of itself, and typically moves a centre by 0.1 eV, or by 0.3 for an early metal's d and 0.7 for a metal's p."}, "notes": ["Our DFT code projects the states on free atoms' orbitals, made orthogonal by Löwdin's method, and our own script averages over energy, so counts and shares are approximate.", "A shell's centre is the mean energy of the middle 80% of its filled states, over all its element's atoms, and its marks are the means around their 10% and 90% points. Its count includes its share of the bonds, so a formally empty shell has one too.", "Energies are from the Fermi level, and states are counted down to −12 eV, or −17 for Th 6d, Zr 4d, Sn 5s and Sn 5p. A shell may have gaps between its marks, so its centre is a mean and needn't be a level. Weight in a distant band can pull a mark far out, and the centre too.", "Densities of states are of both spins, and are converged to about 5%, except beside narrow peaks and in dips. Those at the Fermi level are averaged over about 0.1 eV, so beside a steep edge they take in its tail.", "The rest of the states lies in shells that aren't named, such as most elements' outer s, or in no orbital, as between the atoms. Most metals' empty p shells aren't projected on, so their neighbours' counts and shares take in part of that weight.", "The d shell of Th is wide enough to take in part of the neighbours' states, so its weight in the filled states and at the Fermi level can be too high.", "The f shell of Th is empty in the free atom, so its count is mixed in from other states, and its weight in the filled states and at the Fermi level depends much on the projection.", "These states are calculated without spin–orbit coupling, which would split Sn 5p, Th 5f and Th 6d."], "structure": {"cell": {"a": 4.411, "b": 22.021, "c": 4.419}, "sites": [["Th", "4c", 0, 0.1952, 0.25], ["Zr", "4c", 0, 0.5511, 0.25], ["Zr", "4c", 0, 0.9485, 0.25], ["Sn", "4c", 0, 0.3465, 0.25]], "relaxed_in": "r²SCAN", "starting_structure": "a calculated one from the Alexandria database"}, "values": {"filled_shells": {"Th 6d": {"electrons_per_atom": 2.9, "centre_eV": -1.45, "lower_mark_eV": -5.1, "upper_mark_eV": -0.2}, "Th 5f": {"electrons_per_atom": 0.3, "centre_eV": -1.2, "lower_mark_eV": -3.7, "upper_mark_eV": -0.2}, "Zr 4d": {"electrons_per_atom": 3.0, "centre_eV": -1.28, "lower_mark_eV": -2.8, "upper_mark_eV": -0.3}, "Sn 5s": {"electrons_per_atom": 1.3, "centre_eV": -7.4, "lower_mark_eV": -7.9, "upper_mark_eV": -5.4}, "Sn 5p": {"electrons_per_atom": 3.0, "centre_eV": -2.07, "lower_mark_eV": -3.6, "upper_mark_eV": -0.6}}, "states_at_the_fermi_level_per_eV_per_atom": 0.72, "mean_states_per_eV_per_atom_in_ranges_from_the_fermi_level": {"−1.5 to 0 eV": 1.21, "−0.3 to 0 eV": 1.11, "0 to 0.3 eV": 0.53, "0 to 1.5 eV": 0.97}, "shares_at_the_fermi_level_percent": {"Zr 4d": 46, "Th 6d": 31, "Sn 5p": 8, "Th 5f": 5, "the rest": 9}, "states_at_the_fermi_level_per_eV_per_atom_of_its_element": {"Th 6d": 0.91, "Th 5f": 0.15, "Zr 4d": 0.66, "Sn 5s": 0.013, "Sn 5p": 0.24}}, "ground_state": {"method": "r²SCAN", "program": "our DFT code", "energy_above_hull_meV_per_atom": 0, "magnetic_order": "none"}, "notes_on_the_results": {"notes": ["Within 1.5 eV of the Fermi level the density of states, per eV and atom and averaged over about 0.1 eV, is highest (1.54) at −0.40 eV. It stays above half of that from −2.03 to −0.03 eV, which reaches beyond those 1.5 eV. Within 1.5 eV of the Fermi level it is lowest (0.47) at +0.15 eV."]}, "run_times": {"this_property": ["Our DFT code, r²SCAN single point with density of states (8 atoms, 8×8×8 k-mesh, 15×15×15 k-mesh for the density of states): 79 s on 16 vCPUs (Intel Xeon)."]}}